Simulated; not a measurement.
{"formula": "GaGeMoO6", "space_group": "P4_2nm", "property": "electronic permittivity and Born charges", "method": {"name": "HSE06 perturbation theory, with the ions held, on the structure from r²SCAN+U (U = 2.7 eV on Mo), in its magnetic order", "program": "dft", "known_error": "In our tests of HSE06 on 15 magnetic insulators, beside four in which it gave no value or didn't finish, the electronic permittivity was typically 6% from the measured one, and no crystal's mean error was much over 10%, except in two compounds of Eu, whose values were 20 and 51% too high, but no tested crystal had a moment on a 4d or 5d metal."}, "notes": ["The indices and the reflectance, at normal incidence, hold well below the gap and above the vibrations, and the polarisability is by Clausius and Mossotti's relation. A single permittivity is a mean over directions, and the single index and the reflectance follow from the mean electronic permittivity. The principal indices are listed lowest first, and the birefringence is their spread.", "Tensors have x along a and y in the plane of a and b, and a Born tensor is that of the atom at its site's listed position, with a row for each direction of the field. An element's sites are numbered in the structure's order.", "The structure's stability wasn't tested in HSE06.", "The remaining notes are on the crystal's structure and ground state.", "The gap in r²SCAN+U may be too narrow, but a U on Mo or W can also open a gap in a crystal that is really a metal.", "r²SCAN+U can choose the wrong magnetic order, or give one to a crystal that really has none.", "A U can give moments to a compound with one d electron that really has none, as it does the metal SrVO₃, and VO₂, whose ions really pair."], "structure": {"cell": {"a": 4.493, "c": 9.019}, "sites": [["Ga", "2a", 0, 0, 0], ["Ge", "2a", 0, 0, 0.3344], ["Mo", "2a", 0, 0, 0.6669], ["O", "4c", 0.1924, 0.1924, 0.4959], ["O", "4c", 0.1955, 0.1955, 0.1739], ["O", "4c", 0.203, 0.203, 0.8348]], "relaxed_in": "r²SCAN+U (U = 2.7 eV on Mo)", "starting_structure": "a calculated one from the Alexandria database"}, "values": {"electronic_permittivity": 5.14, "refractive_index": 2.27, "principal_refractive_indices": [2.212, 2.212, 2.376], "birefringence": 0.164, "reflectance_below_the_gap": 0.151, "electronic_polarisability_Å3_per_formula_unit": 12.6, "electronic_permittivity_tensor": [[4.89, 0, 0], [0, 4.89, 0], [0, 0, 5.64]], "born_charges_e": [{"site": "Ga", "mean": 3.72, "tensor": [[3.66, -0.34, 0], [-0.34, 3.66, 0], [0, 0, 3.86]]}, {"site": "Ge", "mean": 4.77, "tensor": [[4.67, -0.45, 0], [-0.45, 4.67, 0], [0, 0, 4.96]]}, {"site": "Mo", "mean": 6.84, "tensor": [[6.61, -1.4, 0], [-1.4, 6.61, 0], [0, 0, 7.31]]}, {"site": "O1", "mean": -2.41, "tensor": [[-2.05, -0.66, 0.58], [-0.66, -2.05, 0.58], [0.61, 0.61, -3.12]]}, {"site": "O2", "mean": -2.78, "tensor": [[-3.17, -1.79, 0.18], [-1.79, -3.17, 0.18], [0.13, 0.13, -2.01]]}, {"site": "O3", "mean": -2.48, "tensor": [[-2.25, -0.85, -0.63], [-0.85, -2.25, -0.63], [-0.78, -0.78, -2.93]]}]}, "ground_state": {"method": "r²SCAN+U", "program": "dft", "energy_above_hull_meV_per_atom": 6, "magnetic_order": "antiferromagnetic"}, "run_times": {"this_property": ["HSE06 single point (18 atoms, 32 k-points, spin-polarised): 65 s on 16 vCPUs (AMD EPYC).", "HSE06 DFPT permittivity and Born charges with their ground state (18 atoms, 32 k-points, spin-polarised): 4.6 min on 32 vCPUs (AMD EPYC).", "Together these used 2.7 vCPU-hours."]}}